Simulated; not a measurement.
{"formula": "PbFe2Cl6", "space_group": "C2/c", "property": "orbital make-up of the electronic states", "method": {"name": "r²SCAN+U+rVV10 (U = 2.5 eV on Fe), with Löwdin's projections of the states", "program": "our DFT code", "known_error": "In our tests on eleven compounds of Cr to Ni, VASP's U, which acts on other orbitals than our DFT code's, gave the d states 1 to 9 points more of the valence edge, in one made the lowest empty state another band's, and moved the d states' centre up by up to 0.4 eV and the anion's p down by up to 0.6 in the five where those were compared, while another choice of orbitals often changes a share by 10 to 60% of itself."}, "notes": ["Our DFT code projects the states on free atoms' orbitals, made orthogonal by Löwdin's method, and our own script averages over energy, so counts and shares are approximate.", "A shell's centre is the mean energy of the middle 80% of its filled states, over all its element's atoms, and its marks are the means around their 10% and 90% points. Its count includes its share of the bonds, so a formally empty shell has one too.", "Energies are from the valence-band top, and states are counted down to −12 eV, or −17 for Pb 6s, Pb 6p and Cl 3p. A shell may have gaps between its marks, so its centre is a mean and needn't be a level. Weight in a distant band can pull a mark far out, and the centre too.", "The U lowers the filled states of the shell that it acts on and raises the empty ones, so these figures depend on its size.", "The shares of the highest filled and the lowest empty state are means over any states that are degenerate with them. Those within 0.3 eV can differ, since a flatter band nearby can outweigh that state.", "The rest of the states lies in shells that aren't named, such as most elements' outer s, or in no orbital, as between the atoms. Most metals' empty p shells aren't projected on, so their neighbours' counts and shares take in part of that weight.", "These states are calculated without spin–orbit coupling, which would split Pb 6p.", "The remaining notes are on the crystal's structure and ground state.", "In our tests on five chlorides and bromides, the gap in r²SCAN with a U was up to 1.5 eV too narrow.", "With spin–orbit coupling a gap in r²SCAN+U+rVV10 is usually too narrow, so it needn't be nearer the real one than the gap without.", "r²SCAN+U+rVV10 can choose the wrong magnetic order, or give one to a crystal that really has none."], "caution": "The crystal's structure or ground state is in some doubt; see the notes after the results.", "values": {"filled_shells": {"Pb 6s": {"electrons_per_atom": 2.0, "centre_eV": -6.67, "lower_mark_eV": -8.0, "upper_mark_eV": -1.4}, "Pb 6p": {"electrons_per_atom": 1.2, "centre_eV": null, "lower_mark_eV": null, "upper_mark_eV": -2.1}, "Fe 3d": {"electrons_per_atom": 6.2, "centre_eV": -3.58, "lower_mark_eV": -5.3, "upper_mark_eV": -0.4}, "Cl 3p": {"electrons_per_atom": 5.6, "centre_eV": -2.59, "lower_mark_eV": -4.5, "upper_mark_eV": -1.2}}, "shares_within_0.3_eV_of_the_valence_band_top_percent": {"Fe 3d": 76, "Cl 3p": 21, "Pb 6p": 1, "Pb 6s": 1, "the rest": 2}, "shares_within_0.3_eV_of_the_conduction_band_bottom_percent": {"Fe 3d": 83, "Pb 6p": 8, "Cl 3p": 5, "the rest": 4}, "shares_of_the_highest_filled_state_percent": {"Fe 3d": 71, "Cl 3p": 25, "Pb 6s": 2, "the rest": 1}, "shares_of_the_lowest_empty_state_percent": {"Fe 3d": 74, "Pb 6p": 15, "Cl 3p": 4, "the rest": 7}}, "structure": {"cell": {"a": 13.539, "b": 10.698, "c": 6.872, "beta": 107.88}, "sites": [["Pb", "4e", 0, 0.1612, 0.25], ["Fe", "8f", 0.2056, 0.4282, 0.2257], ["Cl", "8f", 0.1157, 0.0547, 0.6473], ["Cl", "8f", 0.1134, 0.2806, 0.009], ["Cl", "8f", 0.1593, 0.388, 0.5241]], "relaxed_in": "r²SCAN+U+rVV10 (U = 2.5 eV on Fe)", "starting_structure": "a calculated one from the Alexandria database"}, "ground_state": {"method": "r²SCAN+U+rVV10", "program": "our DFT code", "energy_above_hull_meV_per_atom": 102, "magnetic_order": "antiferromagnetic"}, "notes_on_the_results": {"notes": ["Part of Pb 6p lies far down, among the s bands, which pull its lower mark down to −15.0 eV, and can pull its centre too, which comes out at −5.24 eV, so neither is given as a value.", "The remaining notes are on the crystal's structure and ground state.", "The crystal's relaxation moved far from the starting structure.", "The electrons with a U may settle in several states, and this is the lowest that a search found in this cell."]}, "run_times": {"this_property": ["Our DFT code, r²SCAN+U+rVV10 single point with density of states (18 atoms, 36 k-points, 441-point k-mesh for the density of states, spin-polarised): 14 min on 16 vCPUs (Intel Xeon)."]}}